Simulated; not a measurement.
{"formula": "RbTlBe2F8", "space_group": "C2/m", "property": "band gap", "method": {"name": "HSE06, without phonons or spin–orbit coupling, but for the values that name the coupling", "program": "dft"}, "notes": ["HSE06's band edges were sought on its k-mesh, at points where the ground state's bands lie at or near their edges, and where its own levels pointed to a narrower gap. So a place that symmetry doesn't fix is usually taken from those bands, and is only rough.", "The change that spin–orbit coupling makes to the gap is from HSE06 made self-consistent with it.", "Coordinates of k are in the reciprocal axes of the conventional cell."], "values": {"band_gap_eV": 5.28, "gap_type": "indirect", "valence_top_at": "zone-boundary point k = (0, 0, 0.5)", "conduction_bottom_at": "Γ", "least_direct_gap_eV": 5.34, "least_direct_gap_at": "near k = (0.04, 0, −0.17)", "band_gap_with_spin_orbit_eV": 5.29, "least_direct_gap_with_spin_orbit_eV": 5.35}, "structure": {"cell": {"a": 8.143, "b": 5.425, "c": 8.383, "beta": 95.51}, "sites": [["Rb", "2a", 0, 0, 0], ["Tl", "2c", 0, 0, 0.5], ["Be", "4i", 0.385, 0, 0.7109], ["F", "4i", 0.2653, 0, 0.5507], ["F", "4i", 0.3111, 0, 0.8649], ["F", "8j", 0.0034, 0.2647, 0.3057]], "relaxed_in": "r²SCAN", "starting_structure": "a calculated one from the Alexandria database"}, "ground_state": {"method": "r²SCAN", "program": "dft", "energy_above_hull_meV_per_atom": 40, "band_gap_eV": 3.83, "band_gap_with_spin_orbit_eV": 3.84, "magnetic_order": "none"}, "notes_on_the_results": {"on_the_method": {"known_error": "In our tests on ten ionic halides to which it gave 4 to 6 eV, HSE06 was 1.1 to 2.6 eV narrower than the measured band gap."}}, "run_times": {"this_property": ["HSE06 single point with band energies, 2 runs (12 atoms): 12 s (18 k-points, bands at 2 k-points) and 18 s (30 k-points, bands at 6 k-points) on 16 vCPUs (Intel Xeon).", "HSE06+SOC single point with band energies (12 atoms, 18 k-points, bands at 2 k-points): 73 s on 16 vCPUs (Intel Xeon).", "Together these used 27 vCPU-minutes."]}}